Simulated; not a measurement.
{"formula": "Ba5(PO4)3Cl", "space_group": "P6_3/m", "property": "relaxed structure and formation energy", "method": {"name": "r²SCAN", "program": "dft", "known_error": "On oxides and halides in our tests, it missed measured formation enthalpies by 0.07 eV per atom and volumes by 1% on average. Its competing phases and elements may have used any of our builds. Put on one zero, their energies agreed within 0.13 meV per atom in nine of ten, but about one magnetic run in fifty ended in another state."}, "notes": ["A learned potential took the relaxation's first steps, and DFT finished it. No distortion of lower symmetry was looked for, except any that an order of spins or orbitals brings, so the crystal may be unstable against one.", "The hull is built from a list of measured and predicted phases of these elements, in the same method. Most of those were relaxed by a learned potential and then loosely by DFT, which in a few left the potential's cell as it was.", "A label such as Ba1 counts that element's sites, in the structure's order.", "The formation energy is relative to bcc Ba, black P (measured enthalpies usually start from red P or else from white P, which lies higher), O₂ molecules and Cl₂ molecules.", "Our list of phases has no other structure of this formula, so none was compared.", "The gap in r²SCAN is typically 20 to 30% too narrow, by our tests."], "values": {"formation_energy_eV_per_atom": -3.152, "energy_above_hull_meV_per_atom": 0, "cohesive_energy_eV_per_atom": 5.81, "band_gap_eV": 5.86, "gap_is_direct": false, "least_direct_gap_eV": 5.91, "density_g_per_cm3": 4.75, "volume_Å3_per_atom": 16.77, "magnetic_order": "none", "dimensions_of_bonding": 3, "is_polar": false, "nearest_neighbours_Å": {"P–O": 1.55, "Ba–O": 2.6, "Ba–Cl": 3.24}, "neighbours": {"Ba1": "9 O (3 at 2.73, 3 at 2.76 and 3 at 3.00 Å)", "Ba2": "6 O at 2.60 to 2.97 Å and 2 Cl at 3.24 Å [3 more O at 3.63 to 3.69 Å]", "P": "4 O at 1.55 Å", "O1, O2 and O3": "1 P at 1.55 Å and 3 Ba at 2.60 to 3.00 Å", "Cl": "6 Ba at 3.24 Å"}, "shortest_distances_of_other_pairs_Å": {"Ba–P": 3.46, "Ba–Ba": 3.82}, "lowest_mixture_of_other_formulas": [{"formula": "Ba3(PO4)2", "space_group": "R-3m", "share_of_atoms": 0.929, "formation_energy_eV_per_atom": -3.151, "structure_is_from": "the Materials Project"}, {"formula": "BaCl2", "space_group": "Fm-3m", "share_of_atoms": 0.071, "formation_energy_eV_per_atom": -2.951, "structure_is_from": "the Materials Project"}], "energy_above_that_mixture_meV_per_atom": -15}, "measured": ["Measured at an unlisted temperature: a = 10.284 Å and c = 7.651 Å (Hata et al., Acta Crystallographica B, 1979; COD 9007630). The relaxed volume is 0.5% larger. In the measured cell, the relaxed fractional coordinates put every atom within 0.03 Å of its measured place.", "The measured refractive index is 1.694, for visible light polarised along c, on a synthetic sample (quoted by Fleischer et al., U.S. Geological Survey Bulletin 1627, 1984).", "The measured refractive index is 1.696, for visible light polarised in the basal plane, on a synthetic sample (quoted by Fleischer et al., U.S. Geological Survey Bulletin 1627, 1984).", "Measured: density 4.83 g/cm³ (alforsite, apatite type).", "Measured: volume 16.68 Å³/atom (diffraction)."], "structure": {"cell": {"a": 10.303, "c": 7.664}, "sites": [["Ba", "4f", "1/3", "2/3", 0.0009], ["Ba", "6h", 0.0148, 0.2607, 0.25], ["P", "6h", 0.4073, 0.3709, 0.25], ["O", "6h", 0.1353, 0.6579, 0.25], ["O", "6h", 0.537, 0.1181, 0.25], ["O", "12i", 0.0868, 0.3567, 0.5863], ["Cl", "2b", 0, 0, 0]], "relaxed_in": "r²SCAN", "before_relaxation": {"source": "a measured one from the Crystallography Open Database", "space_group": "P6_3/m", "cell": {"a": 10.284, "c": 7.651}, "sites": [["Ba", "4f", "1/3", "2/3", 0.0007], ["Ba", "6h", 0.0157, 0.2606, 0.25], ["P", "6h", 0.4064, 0.3718, 0.25], ["O", "6h", 0.1374, 0.6568, 0.25], ["O", "6h", 0.5367, 0.1157, 0.25], ["O", "12i", 0.0858, 0.3568, 0.5874], ["Cl", "2b", 0, 0, 0]]}}, "notes_on_the_results": {"notes": ["Through its 9 O, Ba1 shares faces with 2 Ba, edges with 6 Ba and 3 P, and corners with 3 P. Through its 6 O and 2 Cl, Ba2 shares edges with 10 Ba and 1 P, and corners with 2 Ba and 4 P. Through its 4 O, P shares edges with 3 Ba, and corners with 6 Ba.", "The BaCl₂ in the mixture lies 4 meV per atom below its usual form, which is in space group Pnma (COD 1528836).", "The relaxed crystal is itself among the listed phases, one from the Materials Project, and the Materials Project or the COD lists a sample in its space group.", "No moments survive from a start with parallel spins.", "The band gap is indirect, from M to Γ. The least direct gap lies at Γ."]}, "run_times": {"relaxation_and_ground_state": ["The learned potential PET-MAD, first guess at the structure, which DFT may not use (42 atoms): 22 s on 4 vCPUs (AMD EPYC).", "r²SCAN single point, 2 runs (42 atoms): 14 s (80 k-points) and 15 s (3×3×3 k-mesh, spin-polarised) on 16 vCPUs (AMD EPYC).", "r²SCAN relaxation (42 atoms, 3×3×3 k-mesh, 6 steps): 17 s on 16 vCPUs (AMD EPYC).", "r²SCAN single point with band energies, 2 runs (42 atoms, 3×3×3 k-mesh): 11 s (bands at 10 k-points) and 23 s (bands at 28 k-points) on 16 vCPUs (AMD EPYC).", "Together these used 23 vCPU-minutes."]}}